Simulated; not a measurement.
{"formula": "SrGe4O9", "space_group": "P321", "property": "second-order optical susceptibility", "method": {"name": "r²SCAN perturbation theory to third order, for the electrons at low frequency with the ions held", "program": "The DFT code, with our own scripts for the figures over directions", "known_error": "In our tests on 17 crystals with gaps over 1.5 eV in r²SCAN, a main entry was typically 15% from the one measured with infrared light and at worst 3 times it, in NaNO₂, and small entries were far rougher."}, "notes": ["The response has local fields but no excitons, and keeps r²SCAN's own gap, which is about 4.1 eV on its k-mesh, though a mesh can miss the band edges.", "d is half of χ⁽²⁾, in Voigt's notation with x along a and z along c. Symmetry, and Kleinman's at low frequency, gives the entries that aren't listed, and all change sign in the inverted crystal.", "A powder's d is Kurtz and Perry's root mean square over orientations, which ignores phase matching. The largest d is a size, without its sign.", "The remaining notes are on the crystal's structure and ground state.", "The gap in r²SCAN is typically 20 to 30% too narrow, by our tests."], "values": {"powder_d_pm_per_V": 0.1, "largest_d_with_pump_and_harmonic_polarised_alike_pm_per_V": 0.15, "light_polarised_for_that_d": "along a", "d_pm_per_V": {"d11": -0.15}, "refractive_indices_for_light_polarised": {"across c": 1.792, "along c": 1.79}, "miller_ratio_pm_per_V": 0.01}, "structure": {"cell": {"a": 11.377, "c": 4.77}, "sites": [["Sr", "3e", 0.3273, 0, 0], ["Ge", "1a", 0, 0, 0], ["Ge", "2d", "1/3", "2/3", 0.1075], ["Ge", "3f", 0.8204, 0, 0.5], ["Ge", "6g", 0.1499, 0.6591, 0.6007], ["O", "3f", 0.5112, 0, 0.5], ["O", "6g", 0.0608, 0.1545, 0.237], ["O", "6g", 0.1102, 0.7851, 0.7056], ["O", "6g", 0.1799, 0.5776, 0.8785], ["O", "6g", 0.2498, 0.5105, 0.3285]], "relaxed_in": "r²SCAN", "starting_structure": "a measured one from the Crystallography Open Database"}, "ground_state": {"method": "r²SCAN", "program": "dft", "energy_above_hull_meV_per_atom": 0, "magnetic_order": "none"}, "notes_on_the_results": {"notes": ["Miller's ratio is the powder's d over the cube of the mean linear susceptibility. The run bounds its own numerical error at 0.01 pm/V in an entry of d."]}, "run_times": {"this_property": ["r²SCAN DFPT Raman tensors and χ⁽²⁾ with their ground state (42 atoms, 16 k-points, 96-point k-mesh for the field's response in a reduced basis): 48 min on 32 vCPUs (AMD EPYC)."]}}